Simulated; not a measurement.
{"formula": "C13H18N2O3Sn", "space_group": "P-1", "property": "electric field gradients and quadrupole couplings", "method": {"name": "r²SCAN+rVV10", "program": "dft", "known_error": "In our tests on 74 crystals, 83 quadrupole couplings of various elements lay typically 10% from the measured ones, and within 25% four times in five, though small ones can be far off."}, "notes": ["The gradients are for atoms at rest. Vzz is the tensor's principal value of largest size. A coupling is the size of eQVzz/h, for the isotope's tabulated quadrupole moment Q (Stone, IAEA, INDC(NDS)-0833, 2021). A site's number counts its element's sites in the structure's order.", "Spin–orbit coupling is left out, which can move the gradients at and beside Sn. In our tests it moved some heavy elements' by next to nothing, and Bi's in Bi₂Se₃ by over half.", "Our tests had no ²H, and no ¹⁴N in a molecule. Where water or a CH₃, NH₃ or NH₄ group turns, a measured coupling is an average, and can be far smaller.", "The remaining notes are on the crystal's structure and ground state.", "In a crystal of molecules, the gap in r²SCAN+rVV10 was typically 35 to 45% narrower than by G₀W₀ in our tests."], "caution": "Some of these results are doubtful; see the notes after them.", "values": {"sites": {"N1": {"Vzz_1e21_V_per_m2": 8.43, "asymmetry": 0.77, "Vzz_axis": "at 53° to its shortest bond (to C)", "isotope": "14N", "quadrupole_coupling_size_MHz": 4.17, "highest_NQR_line_MHz": 3.93}, "N2": {"Vzz_1e21_V_per_m2": -5.37, "asymmetry": 0.85, "Vzz_axis": "at 41° to its shortest bond (to C)", "isotope": "14N", "quadrupole_coupling_size_MHz": 2.65, "highest_NQR_line_MHz": 2.55}, "H1": {"Vzz_1e21_V_per_m2": 2.79, "asymmetry": 0.03, "isotope": "2H", "quadrupole_coupling_size_MHz": 0.193, "highest_NQR_line_MHz": 0.146}, "H2": {"Vzz_1e21_V_per_m2": 2.8, "asymmetry": 0.03, "isotope": "2H", "quadrupole_coupling_size_MHz": 0.193, "highest_NQR_line_MHz": 0.147}, "H3": {"Vzz_1e21_V_per_m2": 2.76, "asymmetry": 0.02, "isotope": "2H", "quadrupole_coupling_size_MHz": 0.19, "highest_NQR_line_MHz": 0.144}, "H4": {"Vzz_1e21_V_per_m2": 2.81, "asymmetry": 0.08, "isotope": "2H", "quadrupole_coupling_size_MHz": 0.195, "highest_NQR_line_MHz": 0.15}, "H5": {"Vzz_1e21_V_per_m2": 2.59, "asymmetry": 0.06, "isotope": "2H", "quadrupole_coupling_size_MHz": 0.179, "highest_NQR_line_MHz": 0.137}, "H6": {"Vzz_1e21_V_per_m2": 2.7, "asymmetry": 0.07, "isotope": "2H", "quadrupole_coupling_size_MHz": 0.186, "highest_NQR_line_MHz": 0.143}, "H7": {"Vzz_1e21_V_per_m2": 2.84, "asymmetry": 0.03, "isotope": "2H", "quadrupole_coupling_size_MHz": 0.197, "highest_NQR_line_MHz": 0.149}, "H8": {"Vzz_1e21_V_per_m2": 2.91, "asymmetry": 0.07, "isotope": "2H", "quadrupole_coupling_size_MHz": 0.201, "highest_NQR_line_MHz": 0.155}, "H9": {"Vzz_1e21_V_per_m2": 2.86, "asymmetry": 0.03, "isotope": "2H", "quadrupole_coupling_size_MHz": 0.198, "highest_NQR_line_MHz": 0.15}, "H10": {"Vzz_1e21_V_per_m2": 2.79, "asymmetry": 0.01, "isotope": "2H", "quadrupole_coupling_size_MHz": 0.193, "highest_NQR_line_MHz": 0.145}, "H11": {"Vzz_1e21_V_per_m2": 2.76, "asymmetry": 0.11, "isotope": "2H", "quadrupole_coupling_size_MHz": 0.191, "highest_NQR_line_MHz": 0.149}, "H12": {"Vzz_1e21_V_per_m2": 2.87, "asymmetry": 0.04, "isotope": "2H", "quadrupole_coupling_size_MHz": 0.198, "highest_NQR_line_MHz": 0.15}, "H13": {"Vzz_1e21_V_per_m2": 2.73, "asymmetry": 0.08, "isotope": "2H", "quadrupole_coupling_size_MHz": 0.189, "highest_NQR_line_MHz": 0.145}, "H14": {"Vzz_1e21_V_per_m2": 2.83, "asymmetry": 0.04, "isotope": "2H", "quadrupole_coupling_size_MHz": 0.196, "highest_NQR_line_MHz": 0.149}, "H15": {"Vzz_1e21_V_per_m2": 2.81, "asymmetry": 0.02, "isotope": "2H", "quadrupole_coupling_size_MHz": 0.194, "highest_NQR_line_MHz": 0.147}, "H16": {"Vzz_1e21_V_per_m2": 2.93, "asymmetry": 0.09, "isotope": "2H", "quadrupole_coupling_size_MHz": 0.202, "highest_NQR_line_MHz": 0.156}, "H17": {"Vzz_1e21_V_per_m2": 2.79, "asymmetry": 0.02, "isotope": "2H", "quadrupole_coupling_size_MHz": 0.193, "highest_NQR_line_MHz": 0.146}, "H18": {"Vzz_1e21_V_per_m2": 2.62, "asymmetry": 0.09, "isotope": "2H", "quadrupole_coupling_size_MHz": 0.181, "highest_NQR_line_MHz": 0.14}, "Sn": {"Vzz_1e21_V_per_m2": -51.0, "asymmetry": 0.14}, "C1": {"Vzz_1e21_V_per_m2": 0.71, "asymmetry": 0.21}, "C2": {"Vzz_1e21_V_per_m2": 3.02, "asymmetry": 0.92}, "C3": {"Vzz_1e21_V_per_m2": 0.76, "asymmetry": 0.67}, "C4": {"Vzz_1e21_V_per_m2": 2.61, "asymmetry": 0.42}, "C5": {"Vzz_1e21_V_per_m2": 3.32, "asymmetry": 0.48}, "C6": {"Vzz_1e21_V_per_m2": 2.31, "asymmetry": 0.24}, "C7": {"Vzz_1e21_V_per_m2": 1.37, "asymmetry": 0.67}, "C8": {"Vzz_1e21_V_per_m2": 2.27, "asymmetry": 0.26}, "C9": {"Vzz_1e21_V_per_m2": 0.65, "asymmetry": 0.22}, "C10": {"Vzz_1e21_V_per_m2": -2.62, "asymmetry": 0.34}, "C11": {"Vzz_1e21_V_per_m2": 4.96, "asymmetry": 0.14}, "C12": {"Vzz_1e21_V_per_m2": 0.69, "asymmetry": 0.92}, "C13": {"Vzz_1e21_V_per_m2": -3.01, "asymmetry": 0.72}, "O1": {"Vzz_1e21_V_per_m2": 10.7, "asymmetry": 0.67, "isotope": "17O", "quadrupole_coupling_size_MHz": 6.63, "highest_NQR_line_MHz": 1.85}, "O2": {"Vzz_1e21_V_per_m2": 13.7, "asymmetry": 0.24, "isotope": "17O", "quadrupole_coupling_size_MHz": 8.5, "highest_NQR_line_MHz": 2.52}, "O3": {"Vzz_1e21_V_per_m2": 17.0, "asymmetry": 0.85, "isotope": "17O", "quadrupole_coupling_size_MHz": 10.5, "highest_NQR_line_MHz": 2.85}}}, "structure": {"cell": {"a": 8.155, "b": 9.479, "c": 10.121, "alpha": 63.44, "beta": 69.72, "gamma": 76.83}, "sites": [["N", "2i", 0.1366, 0.1833, 0.502], ["N", "2i", 0.2179, 0.2203, 0.3468], ["H", "2i", 0.0205, 0.4497, 0.1246], ["H", "2i", 0.0596, 0.5394, 0.6943], ["H", "2i", 0.1066, 0.3792, 0.8573], ["H", "2i", 0.0598, 0.9755, 0.2061], ["H", "2i", 0.0781, 0.0531, 0.3722], ["H", "2i", 0.1167, 0.2545, 0.669], ["H", "2i", 0.1366, 0.6764, 0.2136], ["H", "2i", 0.1627, 0.9526, 0.9537], ["H", "2i", 0.2111, 0.677, 0.029], ["H", "2i", 0.2215, 0.8606, 0.6408], ["H", "2i", 0.257, 0.6457, 0.4385], ["H", "2i", 0.2788, 0.5991, 0.8581], ["H", "2i", 0.3265, 0.8412, 0.3457], ["H", "2i", 0.3664, 0.5828, 0.6802], ["H", "2i", 0.3574, 0.8823, 0.7317], ["H", "2i", 0.4055, 0.1054, 0.7493], ["H", "2i", 0.4491, 0.8678, 0.5526], ["H", "2i", 0.4698, 0.6753, 0.4296], ["Sn", "2i", 0.3715, 0.4353, 0.2166], ["C", "2i", -0.0049, 0.5291, 0.1827], ["C", "2i", 0.1725, 0.28, 0.5465], ["C", "2i", 0.1593, 0.6027, 0.1504], ["C", "2i", 0.1625, 0.0449, 0.1119], ["C", "2i", 0.1736, 0.1393, 0.2918], ["C", "2i", 0.2203, 0.0313, 0.9733], ["C", "2i", 0.2373, 0.1474, 0.1382], ["C", "2i", 0.3576, 0.1183, 0.8576], ["C", "2i", 0.3497, 0.8226, 0.6635], ["C", "2i", 0.3711, 0.2427, 0.0197], ["C", "2i", 0.3681, 0.7164, 0.3698], ["C", "2i", 0.3755, 0.6438, 0.7464], ["C", "2i", 0.4317, 0.2207, 0.8798], ["O", "2i", 0.2656, 0.3982, 0.4629], ["O", "2i", 0.4421, 0.3454, 0.0334], ["O", "2i", 0.4331, 0.6933, 0.2295]], "relaxed_in": "r²SCAN+rVV10", "starting_structure": "a measured one from the Crystallography Open Database"}, "ground_state": {"method": "r²SCAN+rVV10", "program": "dft", "energy_above_hull_meV_per_atom": 219, "magnetic_order": "none"}, "notes_on_the_results": {"notes": ["By Löwdin's projections, N1's p orbital along the axis of Vzz holds 0.98 electrons, and the two across it 1.44 each on average; N2's p orbital along the axis of Vzz holds 1.43 electrons, and the two across it 1.19 each on average. These counts move charge from anions to cations, so they compare only between sites with like neighbours, and to about 0.03 electron. In our tests such counts followed large changes of a gradient, but not always those of about 10%.", "Where the asymmetry is near 1, Vzz's sign and axis say little.", "The remaining notes are on the crystal's structure and ground state.", "Its volume ends 8% smaller than in the measured structure from which it began. The calculation leaves out thermal and zero-point expansion."]}, "run_times": {"this_property": ["r²SCAN+rVV10 single point with electric field gradients (74 atoms, 64 k-points): 64 s on 16 vCPUs (Intel Xeon).", "r²SCAN+rVV10 single point (74 atoms, 64 k-points): 67 s on 16 vCPUs (Intel Xeon).", "Together these used 35 vCPU-minutes."]}}